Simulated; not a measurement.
{"formula": "RbLuO2", "space_group": "R-3m", "property": "point defect", "of": {"defect": "Cl on O's site"}, "method": {"name": "HSE06 supercell at one k-point, with the atoms held where r²SCAN left them after a search in PBEsol, and corrected for its size", "program": "VASP 6.6.1, with our DFT code for the band gap and the permittivities, and pydefect 0.10.1 for the correction"}, "notes": ["Charges from +1 to −1 were calculated, in a supercell of 48 atoms whose images lie 9.6 Å apart. There, at one mean-value k-point, away from Γ, VASP relaxed nine defect structures with PBEsol, and then, with r²SCAN, the best at each charge that the defect held. A relaxation stops, often at its first step in the second functional, once it is predicted to gain under 4 meV more in the first or 8 meV in the second, and that gain is counted. One that runs out of steps may have up to 50 meV left. The size correction (after Kumagai and Oba) uses a static permittivity of 9.8 to 16.7 by axis.", "Only the nearest neighbours are listed, so longer bonds may be left out.", "The remaining notes are on the crystal's structure and ground state.", "The gap in r²SCAN is typically 20 to 30% too narrow, by our tests."], "caution": "Some of these results are doubtful; see the notes after them.", "structure": {"cell": {"a": 3.4, "c": 19.464}, "sites": [["Rb", "3a", 0, 0, 0], ["Lu", "3b", 0, 0, 0.5], ["O", "6c", 0, 0, 0.2246]], "relaxed_in": "r²SCAN", "starting_structure": "a measured one from the Crystallography Open Database"}, "values": {"host_band_gap_eV": 5.02, "stable_charges": [1, 0], "further_charges_may_be_stable": true, "transition_levels": [{"charges": "+1/0", "above_valence_band_eV": 4.98, "below_conduction_band_eV": 0.04, "kind": "shallow donor"}]}, "ground_state": {"method": "r²SCAN", "program": "our DFT code", "energy_above_hull_meV_per_atom": 0, "magnetic_order": "none"}, "notes_on_the_results": {"notes": ["VASP then ran HSE06 on two of the defect's structures and on the perfect cell, with the atoms held. Those are the states that were stable in r²SCAN or might become so, and the hybrid hasn't tested any other charge. The valence-band top is the perfect cell's highest level, moved by r²SCAN's step from its k-point to the true top, and the gap of 5.0 eV is HSE06's by our DFT code.", "As the Fermi level rises through the gap, the defect's charge goes from +1 to 0. (+1/0) is shallow: no deeper state of its electron was found, and a hydrogen-like model with a calculated band mass of 0.55 free-electron masses binds it by roughly 0.038 eV. No negative state was found to be stable in the gap.", "Counting from the valence-band top, the study from r²SCAN's energies, in the same gap, has (+1/0) shallow, about 0.038 eV from the conduction-band bottom by a hydrogen-like model.", "At a charge of +1, it has 3 Lu at 2.66 Å, 3 Rb at 2.90 Å and 3 O at 3.21 Å, where O had 3 Lu at 2.26 Å, 3 Rb at 2.89 Å and 3 O at 2.99 Å, and lies 0.3 Å off the site.", "In HSE06 some of the charge is in a band at a charge of 0, so that state is left out.", "At a charge of −1 the extra electrons spread widely from each of the search's usual starting structures that settled in PBEsol, whose conduction band lies too low. So three distorted starting structures were relaxed again at a k-point where that band lies 0.33 eV higher. None gave a settled structure with those electrons localised in the gap. A DX centre isn't ruled out.", "These further numbers aren't settled. A state at a charge of 0 isn't counted, since some of the charge is in a band. If it is counted, then by HSE06's own states, at +1 and 0, (+1/0) lies 0.02 eV below the conduction-band bottom. The energy of so spread an electron depends on the cell. At its one k-point, the perfect crystal's lowest empty level lies 0.35 eV above the conduction-band bottom, and the electron gains up to 0.17 eV by exchange with itself.", "A shallow level's depth isn't the hybrid's own, since the model takes its mass and permittivity from the study in r²SCAN. HSE06 often makes so wide a gap too narrow, by a few tenths of an eV or, in the widest, by over 2 eV, so levels may lie further from one edge or both than is given, and one just inside the true gap may be missed.", "Another form of this crystal is 2 meV per atom lower, so this one may be unstable to a distortion that this supercell can't hold."], "on_the_method": {"known_error": "Twenty donors' levels were 0.13 eV from measured ones on average, but the eight deeper than 0.1 eV were 0.3 off and the worst 1.2."}}, "run_times": {"this_property": ["Our DFT code, r²SCAN single point (4 atoms, 196 k-points): 6 s on 4 vCPUs (Intel Xeon).", "Our DFT code, HSE06 single point with band energies (4 atoms, 100 k-points, bands at 1 k-point): 11 s on 16 vCPUs (Intel Xeon).", "Our DFT code, r²SCAN single point with band energies (4 atoms, 432 k-points, bands at 4 k-points): 5 s on 4 vCPUs (Intel Xeon).", "Our DFT code, r²SCAN DFPT Γ-point phonons, permittivity and Born charges with their ground state (4 atoms, 196 k-points, further k-points of its own for the field's response): 21 s on 4 vCPUs (AMD EPYC).", "pydefect, finite-size charge corrections, 9 runs: 1 to 2 s each on 4 vCPUs, summing to 16 s.", "Its runs, timed or not, include those on the perfect crystal, and the semilocal search for the defect's structures."]}}